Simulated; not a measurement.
{"fragment": "N2O", "formula": "N2O", "covered_by": "(EtCp)*, 3 in the cell, or 1.9 a nm²", "abbreviations": {"EtCp": "ethylcyclopentadienyl, C7H9"}, "face": "Ir(111)", "about": "Part of a network of reactions for the thermal atomic layer deposition of Ir on itself. The slab was cut from the crystal at rev-vdW-DF2's lattice (a = 3.859 Å), and is 11.1 Å thick, with its lowest 67% of atoms held. In rev-vdW-DF2's tests of this slab with Cl, CO and an adatom, a finer k-mesh than the energies' moved an energy of adsorption by up to 0.02 eV (1.0%), a wider cell (where the site was the same) by 0.05 eV (2.3%), and more held layers by 0.06 eV (2.9%), where the percentages are of those energies' mean size.", "method": "Plane-wave PAW DFT in our DFT code. rev-vdW-DF2 made the structures and vibrations, from starts that learned potentials proposed, and r²SCAN+rVV10, optB88-vdW and RPBE are single points on those structures. optB88-vdW is close kin to rev-vdW-DF2, so their agreement shows little. RPBE has no dispersion, so it binds large fragments too weakly, to the slab and to each other. A star marks what is adsorbed. Energies are electronic, with no zero-point energy unless they say so. PET-MAD ran with D3 dispersion. The slab is Ir150, with its lowest 100 atoms held, in a cell of 1.61 nm² by 30 Å, with a dipole correction. Its k-mesh is 2×2 shifted for structures and 3×3 shifted for energies, which are extrapolated from a Gaussian smearing of 0.2 eV. Each energy had a search for lower electronic states. rev-vdW-DF2's also tested for a magnet, and the other methods have spin only where it found one. In a bond or a structure the slab's atoms are marked (s) and the layer's (l), and z is from the slab's highest atom under the layer alone. Atoms count as bonded within 1.22 times the sum of their covalent radii plus 0.1 Å, and hollows of different stacking aren't told apart. Wavenumbers are with the slab held still, so by the reduced mass the stretch of a bond to one of its atoms is too low, by up to about half where that atom is much the lighter. The layer is held still too, so the stretch of a heavy atom's bond to one of its light atoms can be several times too low. The layer's copies are spectators, and whatever the equation names is added to them. Every structure has that same count, which stay whole on the slab but are arranged anew, and its energy is taken against the layer alone, as its own search arranged it, which needn't be the lowest way. What is added can squeeze the spectators into the rest of a small cell, which can cost more than on a wide face at this coverage. Only a metal atom that is added, bare or in a complex, may bond to spectators, and not if one of its ligands is their like. Any other bond to one counts as another species, and so as another step. Whether such a layer would form, or last at a process's temperature, isn't tested here.", "the_layer_alone_in_rev-vdW-DF2": {"copies_by_their_bonds": {"C to 1 Ir (×5)": 3}}, "known_errors": ["Against 9 binding energies of H, O and small molecules on Ru, Rh and Ir, derived from measurements, the mean absolute error was 0.33 eV (29% of the mean size) in rev-vdW-DF2, 0.49 (43%) in r²SCAN+rVV10, 0.33 (29%) in optB88-vdW and 0.29 (25%) in RPBE. In rev-vdW-DF2, all of them were too strong. RPBE's error is mostly that of NH₃ and two alkanes, which it binds too weakly or not at all. In rev-vdW-DF2, 7 differences between them of over 0.2 eV (0.61 on average) were 25% off, and 100% had the right sign. So rev-vdW-DF2 missed our pass mark (0.2 eV and 25%, with differences under 50% off and 85% right in sign). Trends between faces are barely tested. No measured case had a halogen, a precursor or a large ligand, or was on Mo or a compound.", "That check is of clean faces. Among spectators only two values were checked, water's binding among O on Ru and CO's barrier to burning among O on Rh (with 0.44 of a layer, against the measured 0.5), and the mean absolute error was 0.18 eV (20% of the mean size) in rev-vdW-DF2, 0.33 (37%) in r²SCAN+rVV10, 0.18 (21%) in optB88-vdW and 0.27 (30%) in RPBE. These are too few for a pass.", "A lower arrangement may exist. A fragment that is no step's reactant has seldom had such a start.", "Of 161 random states and tops on covered faces, a search twice as long from another seed found one lower by over 0.1 eV for 29 (18%), by 1.12 eV at most, and only a higher one for 25. It found one for 1 of the 2 that had none.", "In 14 random cases with no spin in the narrower cells, VASP's r²SCAN+rVV10 gave the saddles' heights over their two ends within 0.008 eV of this program's on average (1.0% of their mean size), and 0.04 eV at worst."], "search": "The learned potential PET-MAD relaxed 56 starts, and then 32 changes to the lowest. The starts brought the free molecule down onto the layer or into a hole in it, or took its poses from the clean face, so a lower form may lie behind a barrier. Another learned potential relaxed the lowest again. DFT relaxed 5 of the proposed structures.", "reaction": "N2O(g) → N2O*", "its_energy_eV": {"covered": {"rev-vdW-DF2": -0.85, "r²SCAN+rVV10": -1.05, "optB88-vdW": -0.9, "RPBE": 0.18, "range": "1.23 eV, 165% of their mean size (0.20 eV without RPBE)", "signs": "differ, but only by RPBE's"}, "clean": {"rev-vdW-DF2": -0.56, "r²SCAN+rVV10": -0.74, "optB88-vdW": -0.59, "RPBE": 0.26}}, "rise_from_the_clean_face_eV": {"rev-vdW-DF2": -0.29, "r²SCAN+rVV10": -0.3, "optB88-vdW": -0.31, "RPBE": -0.08, "range": "0.23 eV, 94% of their mean size (0.02 eV without RPBE)", "signs": "agree"}, "entrance": "PET-MAD pressed the molecule through the layer onto the slab and lifted it off in several ways, and DFT relaxed only the highest point of the lowest one or two, with the height of its centre held and springs that keep its bonds from stretching far, which can raise it. A point whose layer then moved by over 0.8 Å is passed over, so the easiest way in may be lower. It lay 5.7 Å from the slab, and at -0.09 eV against the free molecule in rev-vdW-DF2. So no clear barrier over the gas was seen, but the potential may hide one further in.", "in_rev-vdW-DF2": {"bonded": "N to 1 Ir; O to 1 Ir", "bonded_on_the_clean_face": "N to 1 Ir; O to 1 Ir", "bonds_to_the_slab_Å": {"N1–Ir(s)": [2.01], "O3–Ir(s)": [2.06]}, "own_bonds_Å": {"N1–N2": 1.22, "N2–O3": 1.37}, "bader_charge_e": -0.82, "bader_charges_e": {"N1": -0.34, "N2": 0.1, "O3": -0.58}, "work_function_eV": {"the_layer_alone": 3.85, "with_it": 4.22}, "wavenumbers_cm-1": "113 156 184 343 416 426 609 725 1502", "to_the_nearest_spectators_Å": ["N1–H(l) 2.17", "O3–H(l) 2.44", "N1–H(l) 3.25"], "structure_Å": "N1 0.00 0.00 1.84; N2 0.48 -0.92 2.47; O3 1.03 -2.03 1.87; Ir(s) -0.18 0.26 -0.15; Ir(s) 1.15 -2.10 -0.18; H(l) -1.57 1.40 2.38; H(l) 3.10 -0.81 2.29; H(l) 1.42 2.90 2.19"}, "notes": ["Some of the clean face's values are from a cell of another width."], "run_times": ["a search for a fragment's layers with the learned potential PET-MAD (262 atoms): 4,219 s on 16 vCPUs (AMD EPYC).", "anneals by molecular dynamics, and relaxations with a learned potential, and not DFT (198 atoms): 129 s on one shared H100.", "relaxations with a learned potential, and not DFT, 2 runs (198 to 201 atoms): 2 s each on one shared H100.", "rev-vdW-DF2 relaxation of a slab in our DFT code, 10 runs (198 to 201 atoms): 288 to 1,034 s each on 16 vCPUs (AMD EPYC, Intel Xeon).", "a run of our DFT code that needed more memory, 2 runs (198 atoms): 354 to 375 s each on 16 vCPUs (AMD EPYC).", "rev-vdW-DF2 single point on a slab in our DFT code, with a search for lower electronic states, 4 runs (198 to 201 atoms): 746 to 1,034 s each on 32 vCPUs (AMD EPYC).", "a search for a fragment's poses with the learned potential PET-MAD (153 atoms): 1,184 s on 16 vCPUs (AMD EPYC).", "a search for a fragment's poses among spectators with the learned potential PET-MAD (201 atoms): 2,062 s on 16 vCPUs (Intel Xeon).", "r²SCAN+rVV10 single point on a slab in our DFT code, with a search for lower electronic states (198 atoms): 1,107 s on 16 vCPUs (AMD EPYC).", "optB88-vdW single point on a slab in our DFT code, with a search for lower electronic states (198 atoms): 340 s on 16 vCPUs (AMD EPYC).", "RPBE single point on a slab in our DFT code, with a search for lower electronic states (198 atoms): 311 s on 16 vCPUs (AMD EPYC).", "rev-vdW-DF2 single point on a slab in our DFT code, with a search for lower electronic states (198 atoms): 130 s on 16 vCPUs (AMD EPYC).", "rev-vdW-DF2 force constants of an adsorbate by finite differences in our DFT code (201 atoms): 1,645 s on 16 vCPUs (Intel Xeon).", "r²SCAN+rVV10 single point on a slab in our DFT code, with a search for lower electronic states, 2 runs (201 atoms): 394 to 452 s each on 32 vCPUs (AMD EPYC).", "optB88-vdW single point on a slab in our DFT code, with a search for lower electronic states, 2 runs (201 atoms): 147 to 172 s each on 32 vCPUs (AMD EPYC).", "RPBE single point on a slab in our DFT code, with a search for lower electronic states, 2 runs (201 atoms): 100 to 103 s each on 32 vCPUs (AMD EPYC).", "rev-vdW-DF2 relaxation with a molecule's height held in our DFT code, with the learned potential PET-MAD choosing the steps, 2 runs (201 atoms): 247 to 521 s each on 16 vCPUs (AMD EPYC)."]}